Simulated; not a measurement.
{"formula": "Ca4PtAgAu2", "space_group": "R-3m", "property": "plasma frequency and Fermi velocity", "method": {"name": "r²SCAN", "program": "The DFT code and BoltzTraP2 26.3.1", "known_error": "In our tests on 28 metals, its plasma frequencies missed the measured ones by 13% in the median and were mostly too high, most of all in the magnets Fe and FeSn, at 1.7 and 2.6 times the measured."}, "notes": ["BoltzTraP2 interpolated the bands from 826 irreducible k-points. The sums over the Fermi surface are at 300 K, without spin–orbit coupling. The plasma frequency is Drude's, unscreened. All electrons are taken to have one mean free path λ, which isn't calculated. Correlations that make electrons heavier are left out."], "values": {"plasma_frequency_eV": 5.4, "rms_fermi_velocity_1e5_m_per_s": 6.28, "resistivity_times_mean_free_path_1e-16_ohm_m2": 11.7, "lowest_plasma_frequency_eV": 5.33, "highest_plasma_frequency_eV": 5.44, "resistivity_times_mean_free_path_along_best_axis_1e-16_ohm_m2": 11.6, "resistivity_times_mean_free_path_along_worst_axis_1e-16_ohm_m2": 11.9}, "structure": {"cell": {"a": 5.079, "c": 24.794}, "sites": [["Ca", "6c", 0, 0, 0.12], ["Ca", "6c", 0, 0, 0.3702], ["Pt", "3a", 0, 0, 0], ["Ag", "3b", 0, 0, 0.5], ["Au", "6c", 0, 0, 0.2452]], "relaxed_in": "r²SCAN", "starting_structure": "a calculated one from the Alexandria database"}, "ground_state": {"method": "r²SCAN", "program": "dft", "energy_above_hull_meV_per_atom": 39, "magnetic_order": "none"}, "notes_on_the_results": {"notes": ["The plasma frequency is 5.44 eV in the ab plane and 5.33 along c, with a root mean square of 5.40. On their own k-mesh, these sums have 0.65 states per eV and atom at the Fermi level.", "The resistivity times λ is 11.6 × 10⁻¹⁶ Ω m² in the ab plane and 11.9 along c, with a harmonic mean of 11.7."]}, "run_times": {"this_property": ["r²SCAN single point with band energies (8 atoms, 256 k-points, bands at 58 k-points): 18 s on 4 vCPUs (AMD EPYC).", "r²SCAN single point with band energies, 6 runs (8 atoms, 256 k-points): from 10 s (bands at 290 k-points) to 31 s (bands at 320 k-points) on 16 vCPUs, summing to 1.7 min.", "BoltzTraP2, band interpolation and Boltzmann transport, 4 runs (8 atoms, 5 bands): from 8 s (58 irreducible k-points) to 14 s (826 irreducible k-points) on 4 vCPUs (AMD EPYC), summing to 42 s.", "Together these used 31 vCPU-minutes."]}}